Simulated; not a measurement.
{"formula": "Cu2Cr3GeS8", "space_group": "R-3m", "property": "relaxed structure and formation energy", "method": {"name": "r²SCAN", "program": "dft", "known_error": "On magnetic metals in our tests, it missed measured formation enthalpies by 0.08 eV per atom and volumes by 2% on average. Its competing phases and elements may have used any of our builds. Put on one zero, their energies agreed within 0.13 meV per atom in nine of ten, but about one magnetic run in fifty ended in another state."}, "notes": ["A learned potential took the relaxation's first steps, and DFT finished it. No distortion of lower symmetry was looked for, except any that an order of spins or orbitals brings, so the crystal may be unstable against one.", "The hull is built from a list of measured and predicted phases of these elements, in the same method. Most of those were relaxed by a learned potential and then loosely by DFT, which in a few left the potential's cell as it was.", "In our tests the cohesive energies of 22 transition metals missed by 0.4 eV per atom on average, and a compound carries its elements' errors in proportion.", "The states at the Fermi level are averaged over about 0.1 eV.", "A label such as S1 counts that element's sites, in the structure's order.", "Our list of phases has no other structure of this formula, so none was compared.", "Without a U, r²SCAN can turn an insulating sulfide or selenide with moments into a metal, as r²SCAN did GaV₄S₈ in our tests, though most such metals had no gap in HSE06 either.", "r²SCAN can give a metal moments that are too large, or that the real one lacks, and can choose the wrong order."], "values": {"formation_energy_eV_per_atom": -0.773, "energy_above_hull_meV_per_atom": 0, "cohesive_energy_eV_per_atom": 4.04, "band_gap_eV": 0.0, "states_at_fermi_level_per_eV_per_atom": 0.35, "unenhanced_sommerfeld_coefficient_mJ_per_K2_per_mol_of_atoms": 0.83, "density_g_per_cm3": 4.21, "volume_Å3_per_atom": 17.26, "magnetic_order": "antiferromagnetic", "kind_of_order_is_decided_in_this_method": true, "net_moment_μB_per_formula_unit": 0.0, "dimensions_of_bonding": 3, "is_polar": false, "nearest_neighbours_Å": {"Cu–S": 2.26, "Cr–S": 2.39, "Ge–S": 2.42}, "neighbours": {"Cu": "4 S (1 at 2.26 and 3 at 2.27 Å) [CuS₄ tetrahedron]", "Cr": "6 S (2 at 2.39 and 4 at 2.40 Å) [CrS₆ octahedron, angles 86 to 94°]", "Ge": "6 S at 2.42 Å [GeS₆ octahedron, angles 86 to 94°]", "S1": "1 Cu at 2.26 Å and 3 Cr at 2.39 Å", "S2": "1 Cu at 2.27 Å, 2 Cr at 2.40 Å and 1 Ge at 2.42 Å"}, "shortest_distances_of_other_pairs_Å": {"Cr–Cr": 3.49, "Cr–Ge": 3.51}, "lowest_mixture_of_other_formulas": [{"formula": "Cu3Cr8GeS16", "space_group": "R3m", "share_of_atoms": 0.5, "formation_energy_eV_per_atom": -0.89, "structure_is_by_analogy": true}, {"formula": "CuCr2S4", "space_group": "Fd-3m", "share_of_atoms": 0.25, "formation_energy_eV_per_atom": -0.89, "structure_is_from": "the Materials Project"}, {"formula": "Cu3GeS4", "space_group": "I-42m", "share_of_atoms": 0.143, "formation_energy_eV_per_atom": -0.429, "structure_is_from": "Alexandria"}, {"formula": "GeS2", "space_group": "P2_1/c", "share_of_atoms": 0.107, "formation_energy_eV_per_atom": -0.402, "structure_is_from": "the Materials Project"}], "energy_above_that_mixture_meV_per_atom": -1}, "structure": {"cell": {"a": 6.971, "c": 17.23}, "sites": [["Cu", "6c", 0, 0, 0.3728], ["Cr", "9d", 0.5, 0, 0.5], ["Ge", "3a", 0, 0, 0], ["S", "6c", 0, 0, 0.2417], ["S", "18h", 0.1578, 0.8422, 0.0867]], "relaxed_in": "r²SCAN", "before_relaxation": {"source": "a guess, made by putting other elements into another crystal's structure, and relaxing or resizing it with learned potentials", "space_group": "R-3m", "cell": {"a": 6.956, "c": 17.382}, "sites": [["Cu", "6c", 0, 0, 0.3719], ["Cr", "9d", 0.5, 0, 0.5], ["Ge", "3a", 0, 0, 0], ["S", "6c", 0, 0, 0.2417], ["S", "18h", 0.1575, 0.8425, 0.0861]]}}, "notes_on_the_results": {"notes": ["Through its 4 S, Cu shares corners with 9 Cr and 3 Ge. Through its 6 S, Cr shares edges with 4 Cr and 2 Ge, and corners with 6 Cu. Through its 6 S, Ge shares edges with 6 Cr, and corners with 6 Cu.", "The formation energy is relative to fcc Cu, antiferromagnetic bcc Cr, diamond Ge and orthorhombic S₈.", "The relaxed crystal is itself among the listed phases, one built by analogy with a form of Cu₂Cr₃SbS₈."]}, "run_times": {"relaxation_and_ground_state": ["The learned potential PET-OMat, first guess at the structure, which DFT may not use (14 atoms): 9 s on 4 vCPUs (Intel Xeon).", "r²SCAN single point, 4 runs (14 atoms): from 10 s (5×5×5 k-mesh, light settings) to 16 s (5×5×5 k-mesh, spin-polarised, light settings) on 4 vCPUs (AMD EPYC), summing to 53 s.", "r²SCAN single point, 9 runs (spin-polarised): from 5 s (28 atoms, 64 k-points, light settings) to 20 s (28 atoms, 196 k-points) on 16 vCPUs (AMD EPYC), summing to 2.0 min.", "r²SCAN relaxation, 2 runs (spin-polarised, 5 steps): 19 s (14 atoms, 196 k-points) and 28 s (28 atoms, 108 k-points) on 16 vCPUs.", "r²SCAN single point with band energies (28 atoms, 196 k-points, bands at 68 k-points, spin-polarised): 46 s on 16 vCPUs (AMD EPYC).", "Together these used 61 vCPU-minutes."]}}